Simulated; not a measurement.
{"material": "amorphous AlN", "defect": "Sc in place of Al", "method": "These results are calculated by density functional theory, in the hybrid HSE06 unless a key names another functional. The film is modelled by 6 periodic cells, with no surface, which were chosen from 12 for a low energy and a wide gap. First the learned potential PET-MAD-S 1.6 quenched them from the melt at about 100 K/ps, with springs to keep hot anions from pairing. r²SCAN then aged each by keeping whichever of over 100 local disturbances lowered it, and r²SCAN+rVV10 relaxed it to zero stress. Plain r²SCAN then relaxed its atoms once more. Each site is a random Al atom of a cell. The film only relaxes about the defect, and isn't melted or annealed with it, so an impurity that was there during growth may be bonded otherwise. Our plane-wave PAW DFT code relaxed each charge at fixed volume and spin, first in r²SCAN (500 eV) from distorted starts and from the neighbouring charges' structures, and then in HSE06 (450 eV) from the best of those, at the k-point (¼, ¼, ¼), with Γ too for the band edges. Spin–orbit coupling and zero-point motion are left out. Charged cells have Kumagai and Oba's correction, and vertical levels that of Gake et al., both in our own code, with the film's dielectric constants from perturbation theory in r²SCAN, at Γ in one to three of its cells.", "known_error": "In our tests, mostly on vacancies, H and main-group guests in oxides and nitrides, a site's thermodynamic level in HSE06 moved by 0.05 eV in VASP at the same structures (root mean square), by 0.2 in a cell four times as large, and by 0.2 with 60% more starts, which moved a mean of six sites by 0.1. Most hardly moved, and a few by 1 eV or more. Those starts moved HSE06's vertical levels by 0.4 eV, and formation energies in both HSE06 and r²SCAN by 0.2, apart from two sites in Si₃N₄. Where we compared them, HSE06's gaps of such cells lay from about 1.5 eV under measured ones (SiO₂ and AlN) to about 1 over (Nb₂O₅), so whether a level near an edge is in a real film's gap isn't settled.", "check_against_measurements": "We found no measured level of an identified defect in an amorphous nitride. In HSE06, eleven vertical levels in amorphous oxides were 0.9 eV from measured absorption, photoemission and detrapping energies (root mean square), which misses our bar of 0.6, though an absorption also has the attraction that these leave out. The error in a change was 1.2 eV, against 2.1 for predicting none. HSE06's thermodynamic levels in two silicate glasses failed against redox potentials in melts: under 80% of pairs were in order, and changes were worse than predicting none. A melt compensates each charge and these cells don't, and the errors follow the defect's charge, by about 1 eV for each unit.", "definitions": "A level is the Fermi level at which two relaxed charges are equal in energy, whatever barrier lies between them. A vertical level keeps the atoms of its first charge, and has no attraction between electron and hole. Each method's edges are its own highest filled and lowest empty levels of the same cell with nothing added. They can be tail states, and they and the film's own traps can lie on the miscoordinated atoms that a fast quench leaves. U is the level at which a charge gains an electron less that at which it loses one. It is given only at sites where every carrier is on or beside the defect, and the spin on the Sc changes in both steps with no bond between anions made or broken, so its mean needn't be the difference of the mean levels. A carrier counts as spread if under about half of it lies in a sphere of 15 atoms' volume. So small a cell can't hold a shallow, hydrogen-like state. A state with no unpaired electron is spin-restricted. Each method has its own state of each charge, which is the lowest that it found, except that one with a spread carrier has to be 0.7 eV lower to count, and one with a carrier trapped elsewhere 0.5 eV. Charges that weren't tried can be lower, as the film itself can trap further carriers. A bond is any contact within 0.45 Å of the covalent radii's sum that no third atom bridges at over 80°. Formation energies have the Fermi level at the method's own valence edge, and exchange atoms with hcp Sc and fcc Al. They leave out what the glass itself gained, where undoing the defect shows a gain. If the Sc held all the change, its formal valence would be the charge plus 3. An atom's spin or share is that in its Voronoi cell.", "charges_tried": ["+1", "0", "−1"], "site": "5 of 6", "place_angstrom": [8.29, 2.49, 4.54], "bonds_of_the_Al_that_was_there_in_r2scan": "N at 1.87, N at 1.87, N at 1.91, N at 1.94 Å", "the_host_cells_atoms_by_number_of_bonds_in_r2scan": {"Al": {"3": 2, "4": 50, "5": 2}, "N": {"3": 3, "4": 48, "5": 3}}, "structure_before_relaxing_made_from_the_r2scan_host": {"lattice_angstrom": [[10.479, -0.015, 0.032], [-0.015, 10.631, 0.062], [0.032, 0.062, 10.522]], "positions_angstrom": {"Al1": [3.15, 1.69, 5.89], "Al2": [1.75, 6.84, 5.74], "Al3": [10.29, 4.78, 3.6], "Al4": [6.52, 10.63, 10.24], "Al5": [8.08, 7.09, 2.48], "Al6": [2.25, 2.77, 8.8], "Al7": [0.48, 4.71, 6.62], "Al8": [5.97, 8.87, 3.47], "Al9": [9.98, 8.97, 7.02], "Al10": [8.47, 1.55, 9.95], "Al11": [3.83, 9.45, 5.52], "Al12": [2.97, 8.74, 2.9], "Al13": [4.85, 1.46, 7.86], "Al14": [4.55, 6.6, 1.9], "Al15": [8.0, 0.51, 7.07], "Al16": [7.97, 5.59, 5.41], "Al17": [8.32, 9.63, 1.28], "Al18": [0.63, 9.84, 2.33], "Al19": [9.01, 6.24, 8.34], "Al20": [2.17, 10.35, 8.19], "Al21": [5.87, 0.84, 5.16], "Al22": [10.29, 8.22, 10.36], "Al23": [2.81, 4.69, 3.76], "Al24": [1.4, 5.69, 9.27], "Al25": [7.61, 2.98, 6.95], "Al26": [4.69, 9.55, 8.3], "Al27": [9.5, 5.53, 0.59], "Al28": [3.67, 4.59, 6.86], "Al29": [9.61, 3.19, 1.52], "Al30": [6.46, 1.45, 2.33], "Al31": [1.29, 6.65, 1.68], "Al32": [5.45, 3.51, 4.5], "Al33": [6.77, 8.62, 6.18], "Al34": [7.8, 8.93, 8.92], "Al35": [0.27, 1.67, 6.6], "Al36": [8.44, 10.18, 4.32], "Al37": [1.11, 10.14, 5.19], "Al38": [10.3, 7.6, 4.13], "Al39": [2.15, 4.25, 1.29], "Al40": [4.29, 5.2, 9.83], "Al41": [3.2, 1.28, 3.08], "Al42": [3.3, 7.14, 7.7], "Al43": [6.4, 7.1, 0.09], "Al44": [0.46, 1.57, 3.57], "Al45": [6.67, 4.56, 1.71], "Al46": [0.76, 0.87, 0.32], "Al47": [4.6, 3.0, 1.59], "Al48": [9.87, 3.48, 9.01], "Al49": [4.78, 6.69, 4.98], "Al50": [6.12, 6.61, 7.74], "Al51": [3.08, 8.1, 10.41], "Al52": [7.17, 4.3, 9.81], "Al53": [3.65, 0.27, 0.32], "N54": [0.52, 8.19, 5.66], "N55": [8.35, 9.56, 6.15], "N56": [5.46, 4.02, 0.19], "N57": [6.38, 1.46, 6.85], "N58": [1.44, 0.96, 2.08], "N59": [7.03, 8.83, 0.12], "N60": [2.55, 4.32, 9.96], "N61": [4.51, 6.86, 0.05], "N62": [4.45, 1.88, 4.63], "N63": [1.21, 5.18, 4.79], "N64": [0.7, 3.12, 7.72], "N65": [4.61, 1.12, 1.71], "N66": [10.1, 2.3, 10.51], "N67": [3.46, 7.63, 5.92], "N68": [1.12, 8.05, 2.85], "N69": [10.17, 9.85, 0.72], "N70": [7.52, 0.82, 0.94], "N71": [9.23, 7.23, 1.07], "N72": [8.23, 4.23, 0.87], "N73": [10.2, 10.42, 3.93], "N74": [2.76, 10.07, 4.18], "N75": [8.03, 3.07, 8.78], "N76": [2.99, 3.21, 2.56], "N77": [7.16, 3.85, 5.32], "N78": [7.3, 1.01, 3.95], "N79": [6.04, 3.28, 2.76], "N80": [4.96, 0.36, 9.4], "N81": [1.91, 5.82, 7.39], "N82": [6.17, 8.52, 7.93], "N83": [3.09, 8.7, 8.66], "N84": [1.46, 1.66, 5.15], "N85": [6.47, 6.35, 1.88], "N86": [8.98, 1.88, 6.21], "N87": [9.02, 6.21, 3.88], "N88": [6.53, 6.78, 5.82], "N89": [3.71, 0.08, 6.93], "N90": [3.1, 9.31, 1.16], "N91": [3.58, 2.82, 7.44], "N92": [2.9, 5.79, 2.19], "N93": [2.22, 0.99, 9.6], "N94": [9.24, 5.37, 6.74], "N95": [5.63, 9.62, 5.1], "N96": [1.43, 7.2, 10.4], "N97": [7.24, 6.08, 9.14], "N98": [9.44, 8.08, 8.59], "N99": [7.76, 8.91, 3.01], "N100": [4.2, 4.88, 5.02], "N101": [8.02, 0.14, 8.86], "N102": [0.66, 10.47, 7.12], "N103": [4.56, 7.74, 3.34], "N104": [0.38, 4.84, 1.72], "N105": [4.53, 5.74, 8.02], "N106": [10.12, 5.24, 9.42], "N107": [9.69, 2.97, 3.39], "Sc108": [8.29, 2.49, 4.54]}}, "gap_in_hse06_ev": 3.39, "gap_in_r2scan_ev": 2.66, "levels": [{"charges": "+1/0", "above_valence_edge_in_hse06_ev": 0.51, "below_conduction_edge_in_hse06_ev": 2.88, "above_valence_edge_in_r2scan_ev": 0.01, "notes_on_hse06": ["Here a carrier lies mainly on the film's atoms beyond the defect's first neighbours at charge +1, in a trap that the film has anyway or that the defect made."]}, {"charges": "0/−1", "above_valence_edge_in_hse06_ev": 3.01, "below_conduction_edge_in_hse06_ev": 0.38, "above_valence_edge_in_r2scan_ev": 2.38, "notes_on_hse06": ["Here a carrier lies mainly on the film's atoms beyond the defect's first neighbours at charge −1, in a trap that the film has anyway or that the defect made."]}], "states_in_hse06": [{"charge": "+1", "unpaired_electrons": 1, "carriers": "some trapped elsewhere in the film", "lowest_of_the_charges_tried_at_fermi_levels": "below 0.51 eV", "formation_energy_in_r2scan_ev": -0.29, "correction_included_in_hse06_ev": 0.31, "bonds_of_the_added_Sc": "N at 2.04, N at 2.06, N at 2.10, N at 2.11, N at 2.68 Å", "atoms_with_most_spin": [{"atom": "N90", "spin": 0.81, "from_the_added_atom_angstrom": 7.1, "bonds": "Al at 1.87, Al at 1.94, Al at 1.94 Å"}], "unpaired_electrons_tried_in_either_method": [1], "starts": {"HSE06": 3, "r²SCAN": 14}, "largest_force_ev_per_angstrom": 0.028, "relaxed_positions_of_atoms_that_moved_over_0.15_angstrom": {"N77": [7.02, 3.94, 5.47], "N78": [7.2, 0.83, 3.9], "N107": [9.86, 2.97, 3.26], "Sc108": [8.19, 2.55, 4.39]}}, {"charge": "0", "unpaired_electrons": 0, "lowest_of_the_charges_tried_at_fermi_levels": "above 0.51 eV and below 3.01 eV", "formation_energy_in_r2scan_ev": -0.29, "bonds_of_the_added_Sc": "N at 2.04, N at 2.05, N at 2.10, N at 2.11, N at 2.64 Å", "unpaired_electrons_tried_in_either_method": [0], "starts": {"HSE06": 1, "r²SCAN": 7}, "largest_force_ev_per_angstrom": 0.014, "relaxed_positions_of_atoms_that_moved_over_0.15_angstrom": {"N77": [7.01, 3.94, 5.48], "N78": [7.19, 0.83, 3.9], "N107": [9.83, 2.99, 3.28], "Sc108": [8.16, 2.56, 4.39]}}, {"charge": "−1", "unpaired_electrons": 1, "carriers": "some trapped elsewhere in the film", "lowest_of_the_charges_tried_at_fermi_levels": "above 3.01 eV", "formation_energy_in_r2scan_ev": 2.1, "correction_included_in_hse06_ev": 0.08, "bonds_of_the_added_Sc": "N at 2.01, N at 2.05, N at 2.10, N at 2.14, N at 2.60 Å", "atoms_with_most_spin": [{"atom": "Al8", "spin": 0.46, "from_the_added_atom_angstrom": 4.8, "bonds": "N at 1.89, N at 1.90, N at 1.96 Å"}, {"atom": "Al30", "spin": 0.11, "from_the_added_atom_angstrom": 3.0, "bonds": "N at 1.86, N at 1.88, N at 1.93, N at 2.07 Å"}], "unpaired_electrons_tried_in_either_method": [1], "starts": {"HSE06": 2, "r²SCAN": 9}, "largest_force_ev_per_angstrom": 0.017, "relaxed_positions_of_atoms_that_moved_over_0.15_angstrom": {"Al8": [5.95, 9.1, 3.36], "Al30": [6.34, 1.21, 2.32], "N77": [7.01, 3.94, 5.48], "N78": [7.22, 0.84, 3.93], "N99": [7.88, 8.84, 3.08], "N107": [9.84, 3.0, 3.29], "Sc108": [8.15, 2.57, 4.36]}}]}